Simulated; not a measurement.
{"formula": "Ca6GaN5", "space_group": "P6_3/mcm", "property": "point defect", "of": {"defect": "O on N's site", "site": ["N", "4d", "1/3", "2/3", 0]}, "method": {"name": "HSE06 supercell at one k-point, with the atoms held where r²SCAN left them after a search in PBEsol, and corrected for its size", "program": "VASP 6.6.1, with our DFT code for the band gap and the permittivities, and pydefect 0.10.1 for the correction"}, "notes": ["Only the nearest neighbours are listed, so longer bonds may be left out.", "A shallow level's depth isn't the hybrid's own, since the model takes its mass and permittivity from the study in r²SCAN."], "caution": "Some of these results are doubtful; see the notes after them.", "values": {"host_band_gap_eV": 1.63, "stable_charges": [1, 0], "transition_levels": [{"charges": "+1/0", "above_valence_band_eV": 1.6, "below_conduction_band_eV": 0.03, "kind": "shallow donor"}]}, "structure": {"cell": {"a": 6.287, "c": 12.131}, "sites": [["Ca", "12k", 0.4099, 0, 0.1228], ["Ga", "2a", 0, 0, 0.25], ["N", "4d", "1/3", "2/3", 0], ["N", "6g", 0.7036, 0, 0.25]], "relaxed_in": "r²SCAN", "starting_structure": "a calculated one from the Materials Project"}, "ground_state": {"method": "r²SCAN", "program": "our DFT code", "energy_above_hull_meV_per_atom": 0, "magnetic_order": "none"}, "notes_on_the_results": {"notes": ["Charges from +1 to −1 were calculated, in a supercell of 72 atoms whose images lie 10.9 Å apart. There, at one mean-value k-point, away from Γ, VASP relaxed ten defect structures with PBEsol, and then, with r²SCAN, the best at each charge that the defect held. A relaxation stops, often at its first step in the second functional, once it is predicted to gain under 4 meV more in the first or 8 meV in the second, and that gain is counted. One that runs out of steps may have up to 50 meV left. The size correction (after Kumagai and Oba) uses a static permittivity of 13.4 to 14.7 by axis. Of two sites it is on the one that is lowest at a charge of +1, by 0.91 eV in PBEsol. Its other charges were started only there, and on another site its levels may differ.", "VASP then ran HSE06 on two of the defect's structures and on the perfect cell, with the atoms held. Those are the states that were stable in r²SCAN or might become so, and the hybrid hasn't tested any other charge. The valence-band top is the perfect cell's highest level, moved by r²SCAN's step from its k-point to the true top, and the gap of 1.6 eV is HSE06's by our DFT code.", "As the Fermi level rises through the gap, the defect's charge goes from +1 to 0. (+1/0) is shallow: no deeper state of its electron was found, and a hydrogen-like model with a calculated band mass of 0.39 free-electron masses binds it by roughly 0.026 eV. No negative state was found to be stable in the gap.", "Counting from the valence-band top, the study from r²SCAN's energies, in the same gap, has (+1/0) shallow, about 0.026 eV from the conduction-band bottom by a hydrogen-like model.", "At a charge of +1, it has 6 Ca at 2.45 Å, where N had 6 Ca at 2.42 Å.", "In HSE06 some of the charge is in a band at a charge of 0, so that state is left out.", "At a charge of −1 the extra electrons spread widely from each of the search's usual starting structures that settled in PBEsol, whose conduction band lies too low. So three distorted starting structures were relaxed again at a k-point where that band lies 0.57 eV higher. None gave a settled structure with those electrons localised in the gap. A DX centre isn't ruled out.", "These further numbers aren't settled. A state at a charge of 0 isn't counted, since some of the charge is in a band. If it is counted, then by HSE06's own states, at +1 and 0, (+1/0) lies 0.16 eV inside the conduction band. The energy of so spread an electron depends on the cell. At its one k-point, the perfect crystal's lowest empty level lies 0.45 eV above the conduction-band bottom, and the electron gains up to 0.11 eV by exchange with itself.", "The remaining notes are on the crystal's structure and ground state.", "At its size, the gap in r²SCAN is typically 20 to 40% too narrow, by our tests, and can be under half the real one."], "on_the_method": {"known_error": "Twenty donors' levels were 0.13 eV from measured ones on average, but the eight deeper than 0.1 eV were 0.3 off and the worst 1.2."}}, "run_times": {"this_property": ["Our DFT code, r²SCAN single point (24 atoms, 32 k-points): 11 s on 4 vCPUs (AMD EPYC).", "Our DFT code, HSE06 single point with band energies (24 atoms, 75 k-points, bands at 1 k-point): 2.5 min on 16 vCPUs (AMD EPYC).", "Our DFT code, r²SCAN single point with band energies (24 atoms, 75 k-points, bands at 4 k-points): 15 s on 4 vCPUs (AMD EPYC).", "Our DFT code, r²SCAN DFPT Γ-point phonons, permittivity and Born charges with their ground state (24 atoms, 75 k-points, further k-points of its own for the field's response): 82 s on 16 vCPUs (AMD EPYC).", "pydefect, finite-size charge corrections, 10 runs: 2 to 3 s each on 4 vCPUs (AMD EPYC), summing to 23 s.", "Its runs, timed or not, include those on the perfect crystal, and the semilocal search for the defect's structures."]}}